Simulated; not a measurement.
{"material": "amorphous In₉₂Hf₈ oxide", "family": "amorphous oxide semiconductors", "design": {"base": "In", "second": "Hf", "second_percent": 8, "third": null, "third_percent": 0, "fourth": null, "fourth_percent": 0}, "nominal_atomic_percent": {"Hf": 3.15, "In": 36.22, "O": 60.63}, "method": "One cell of this glass, which learned potentials quenched from the melt and DFT then relaxed. One cell's values scatter about the glass's. Springs kept the hot anions from pairing. So fast a quench leaves more disorder than a real glass has, and the composition may really crystallise or unmix. VASP then calculated the cells in r²SCAN+rVV10 at one k-point, without spin. A cell counts as relaxed if no force is over 0.15 eV/Å. A learned potential proposes how the ions follow a strain or a field, and directions in which it slides are pinned. That can leave one cell's modulus a fifth too high. The moduli are Voigt's averages, an upper bound. Neighbours are counted within 1.32 times the cation's usual distance to its three nearest anions, and their means are over the cations. The mean bond length averages each kind of bond's median. The formation energy is from the elements' crystals and molecules, whose runs had their own cutoff and k-meshes, with no correction. The electrons' responses are plain r²SCAN's. ε∞ is from our DFT code, by perturbation theory on a 3×3×3 mesh, with the cells as VASP had relaxed them. The ions' part of κ is VASP's, with Born charges from a finite field at one k-point. The spectrum is VASP's, of independent electrons on a 3×3×3 mesh, with the empty bands raised by HSE06's shift. Tauc's line is fitted where α is 30,000 to 200,000 per cm, and no gap is given where it ends well below the cells' lowest transitions. The index is at 633 nm, from our DFT code's ε∞, with that spectrum's dispersion.", "check_against_measurements": {"summary": "Against measurements on dense films and bulk glasses of oxides and oxynitrides, this method's mean error, and its root-mean-square error in a change, were: density 1% low and 5% (45 cases); Young's modulus 18% low and 21% (29 cases); index 1% high and 3% (34 cases); dielectric constant κ 3% low and 37% (76 cases); Tauc gap 13% low and 23% (31 cases, and 1 with no value). Over amorphous materials of all sorts, they were 1% high and 2% for 50 bond lengths, and 1% high and 13% for 53 coordination numbers. No formation energy or thermal conductivity was compared. Those cases had ε∞ from VASP's finite field at one k-point, so the index and κ with our DFT code's ε∞ haven't been compared with measurements.", "properties": {"density": {"bar": "met", "least_change_taken_as_resolved": "12%"}, "Young's modulus": {"bar": "missed, with an error in a change of 21% (23% among films), against a bar of 11% and 64% for predicting no change", "least_change_taken_as_resolved": "26%"}, "refractive index": {"bar": "missed, with an error in a change of 4.1% among films, against a bar of 3.5% and 19% for predicting no change", "least_change_taken_as_resolved": "7%"}, "dielectric constant κ": {"bar": "missed, with an error in a change of 37% (45% among films), against a bar of 15% and 90% for predicting no change", "least_change_taken_as_resolved": "57%"}, "mean bond length": {"bar": "missed, with an error in a change of 2.7% among films, against a bar of 2% and 22% for predicting no change", "least_change_taken_as_resolved": "4%"}, "mean coordination number": {"bar": "missed, with an error in a change of 13% (15% among films), against a bar of 10% and 69% for predicting no change", "least_change_taken_as_resolved": "17%"}}}, "atoms_in_the_cell": {"Hf": 3, "In": 36, "O": 60}, "density_g_per_cm3": 7.251, "youngs_modulus_gpa": 123.304, "mean_coordination": 5.744, "mean_bond_length_angstrom": 2.152, "formation_energy_ev_per_atom": -1.979, "static_dielectric_constant": 16.881, "refractive_index": 2.191, "bulk_modulus_gpa": 126.338, "shear_modulus_gpa": 46.101, "electronic_dielectric_constant": 4.53, "hse06_gap_between_levels_at_gamma_ev": 2.431, "failures": [], "structure_from_the_learned_potential": {"cubic_cell_side_angstrom": 10.898, "positions_angstrom": {"Hf": [[8.246, 7.098, 6.078], [0.205, 8.797, 6.073], [8.074, 2.496, 7.15]], "In": [[1.166, 2.386, 2.252], [2.698, 5.975, 6.433], [1.717, 10.687, 10.746], [4.0, 2.706, 0.452], [8.572, 10.088, 8.517], [9.132, 0.352, 1.041], [9.845, 1.231, 4.355], [5.662, 4.74, 5.907], [4.903, 0.243, 8.134], [4.487, 5.571, 9.376], [4.234, 10.749, 2.218], [7.771, 5.533, 8.966], [9.297, 4.096, 1.413], [6.787, 2.469, 10.084], [10.734, 5.539, 8.056], [10.273, 2.352, 9.732], [2.386, 8.19, 8.807], [3.45, 1.725, 4.857], [0.392, 6.71, 3.455], [1.694, 5.162, 0.341], [1.451, 0.229, 7.708], [6.348, 2.253, 3.438], [6.696, 8.826, 0.18], [5.846, 8.133, 7.884], [2.857, 3.046, 8.152], [0.318, 3.781, 5.433], [6.523, 5.474, 1.192], [6.718, 10.469, 5.361], [0.955, 9.881, 3.065], [3.321, 5.029, 3.384], [3.408, 9.289, 5.084], [5.731, 7.288, 3.669], [8.52, 4.57, 4.189], [8.562, 8.413, 2.904], [3.469, 7.784, 1.385], [10.332, 7.835, 10.84]], "O": [[6.162, 6.884, 9.787], [9.793, 7.729, 4.875], [8.292, 5.341, 0.063], [5.558, 4.165, 10.785], [6.908, 3.702, 8.316], [10.476, 10.066, 7.537], [1.929, 6.403, 2.058], [9.599, 5.219, 5.895], [2.233, 9.489, 1.501], [1.41, 4.343, 7.202], [3.284, 1.363, 6.925], [6.327, 9.806, 9.109], [7.734, 10.017, 1.745], [10.044, 3.207, 3.453], [4.783, 9.327, 0.734], [10.721, 0.715, 2.423], [1.078, 7.142, 7.258], [9.877, 2.242, 6.195], [7.319, 3.952, 2.517], [10.715, 10.318, 4.805], [5.392, 1.616, 1.624], [7.085, 6.013, 4.672], [5.173, 0.612, 4.217], [3.015, 10.306, 9.052], [2.699, 10.89, 3.85], [6.698, 0.984, 6.946], [2.974, 4.069, 9.954], [5.001, 9.592, 6.481], [8.47, 1.285, 8.849], [1.548, 2.433, 4.363], [4.265, 6.221, 5.001], [4.318, 8.735, 3.326], [7.86, 0.859, 4.074], [3.909, 7.196, 7.846], [10.618, 0.455, 10.553], [1.521, 8.254, 4.438], [7.219, 8.588, 4.499], [4.579, 3.475, 4.349], [8.484, 2.297, 0.427], [9.102, 6.85, 7.969], [7.034, 7.404, 1.859], [0.172, 6.053, 10.124], [1.581, 5.341, 4.635], [4.871, 1.812, 9.517], [0.233, 3.461, 0.604], [7.201, 3.346, 5.438], [2.072, 9.489, 6.651], [2.719, 3.801, 1.823], [3.072, 6.8, 10.427], [6.614, 6.272, 7.165], [0.866, 8.94, 9.898], [4.72, 6.097, 2.161], [7.785, 8.95, 6.92], [9.502, 3.87, 8.524], [1.265, 1.867, 8.873], [10.453, 8.419, 2.039], [8.687, 8.934, 10.272], [9.573, 5.802, 2.719], [4.165, 4.551, 7.416], [2.609, 1.219, 1.085]]}}, "structure_relaxed_by_dft": {"cubic_cell_side_angstrom": 10.883, "positions_angstrom": {"Hf": [[8.224, 7.092, 6.063], [0.206, 8.777, 6.09], [8.072, 2.501, 7.14]], "In": [[1.181, 2.371, 2.247], [2.69, 5.977, 6.416], [1.701, 10.649, 10.742], [3.999, 2.698, 0.448], [8.57, 10.063, 8.517], [9.113, 0.366, 1.054], [9.835, 1.223, 4.352], [5.654, 4.731, 5.902], [4.887, 0.239, 8.12], [4.484, 5.555, 9.354], [4.236, 10.728, 2.21], [7.763, 5.538, 8.958], [9.296, 4.106, 1.401], [6.777, 2.466, 10.053], [10.702, 5.522, 8.023], [10.265, 2.35, 9.721], [2.361, 8.162, 8.811], [3.455, 1.718, 4.847], [0.391, 6.706, 3.452], [1.698, 5.149, 0.338], [1.457, 0.245, 7.681], [6.341, 2.256, 3.432], [6.676, 8.822, 0.179], [5.824, 8.126, 7.878], [2.853, 3.044, 8.135], [0.323, 3.775, 5.418], [6.519, 5.481, 1.183], [6.71, 10.458, 5.358], [0.957, 9.862, 3.069], [3.32, 5.024, 3.38], [3.407, 9.255, 5.075], [5.724, 7.279, 3.654], [8.509, 4.568, 4.178], [8.547, 8.43, 2.908], [3.458, 7.77, 1.378], [10.28, 7.775, 10.834]], "O": [[6.151, 6.88, 9.78], [9.785, 7.711, 4.879], [8.306, 5.379, 0.067], [5.563, 4.164, 10.761], [6.888, 3.709, 8.29], [10.475, 10.051, 7.547], [1.919, 6.391, 2.053], [9.569, 5.212, 5.904], [2.231, 9.466, 1.51], [1.405, 4.338, 7.187], [3.279, 1.36, 6.911], [6.314, 9.801, 9.099], [7.701, 10.018, 1.743], [10.039, 3.209, 3.457], [4.767, 9.311, 0.718], [10.711, 0.714, 2.425], [1.065, 7.128, 7.245], [9.884, 2.229, 6.198], [7.309, 3.953, 2.504], [10.698, 10.296, 4.809], [5.4, 1.61, 1.609], [7.07, 6.005, 4.666], [5.176, 0.616, 4.208], [2.993, 10.286, 9.041], [2.698, 10.872, 3.853], [6.68, 0.995, 6.937], [2.974, 4.06, 9.937], [4.996, 9.58, 6.471], [8.456, 1.281, 8.834], [1.562, 2.437, 4.357], [4.258, 6.229, 4.99], [4.324, 8.731, 3.313], [7.854, 0.854, 4.061], [3.892, 7.188, 7.828], [10.594, 0.448, 10.54], [1.528, 8.23, 4.449], [7.21, 8.57, 4.506], [4.58, 3.477, 4.344], [8.48, 2.314, 0.421], [9.092, 6.872, 7.96], [7.033, 7.407, 1.856], [0.169, 6.014, 10.093], [1.577, 5.332, 4.628], [4.851, 1.818, 9.489], [0.245, 3.452, 0.607], [7.203, 3.336, 5.421], [2.071, 9.471, 6.639], [2.73, 3.791, 1.822], [3.071, 6.779, 10.411], [6.596, 6.268, 7.153], [0.849, 8.885, 9.929], [4.712, 6.086, 2.151], [7.787, 8.95, 6.902], [9.467, 3.856, 8.505], [1.258, 1.878, 8.857], [10.432, 8.412, 2.044], [8.661, 8.909, 10.269], [9.557, 5.804, 2.711], [4.155, 4.542, 7.395], [2.614, 1.207, 1.082]]}}, "run_times": ["r²SCAN response to a field in our DFT code, 3 runs (99 atoms): 32 to 41 s each on one H100."]}